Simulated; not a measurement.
{"formula": "SrNpN3", "space_group": "C2/m", "property": "phonon spectrum", "method": {"name": "harmonic phonons by finite displacements in r²SCAN", "program": "Our DFT code for the forces and phonopy 4.13 for the interpolation, with our own scripts for the force constants and sums", "known_error": "In our tests of r²SCAN, 11 of 136 crystals with a measured structure had an imaginary mode, and in 7 crystals whose lowest mode was at 20i to 73i cm⁻¹, VASP's lay within 9 cm⁻¹ of it."}, "notes": ["The force constants are from frozen waves at 6 distinct wavevectors, on a superlattice that is at least 11 Å across.", "The LO–TO splitting is from Born charges and ε∞ found by perturbation theory in our DFT code with r²SCAN.", "The optical frequencies at Γ are without the shift of the longitudinal modes.", "The zone's boundary is listed only where a wave doubles the cell.", "The dispersion's lines are in the reciprocal axes of the conventional cell, and run from Γ up to the wave that doubles the primitive cell. A point with * is interpolated, which is least sure for the lowest branches, and can make a real mode imaginary. At ζ = 0 the longitudinal modes have their shift for that direction.", "A negative frequency is an imaginary one.", "Wavevectors q are in the reciprocal axes of the conventional cell.", "The vibrations are calculated without spin–orbit coupling, which can shift them with such heavy atoms.", "We haven't tested the vibrations of any compound of Np, Pu, Am or Cm against measurement.", "The remaining notes are on the crystal's structure and ground state.", "The ground state's two gaps alone don't show whether spin–orbit coupling has inverted the bands.", "With spin–orbit coupling a gap in r²SCAN is usually too narrow, unless the bands are inverted, so it needn't be nearer the real one than the gap without."], "caution": "Some of these results are doubtful; see the notes after them.", "values": {"has_imaginary_modes": true, "most_imaginary_frequency_cm-1": -106, "most_imaginary_at": "Γ", "highest_frequency_cm-1": 883, "optical_frequencies_at_gamma_cm-1": [-106, 82, 96, 112, 114, 117, 118, 128, 136, 174, 176, 178, 186, 239, 270, 295, 306, 312, 331, 367, 388, 412, 528, 540, 560, 731, 834], "highest_longitudinal_frequency_at_gamma_cm-1": 883, "frequencies_at_zone_boundary_cm-1": {"q = (1, 0, 0)": [-29, 39, 78, 86, 98, 104, 108, 112, 123, 135, 136, 149, 171, 191, 229, 260, 267, 280, 291, 300, 312, 317, 343, 363, 437, 536, 547, 757, 769, 807], "q = (0, 0, 1/2)": [68, 88, 88, 98, 99, 109, 117, 122, 138, 146, 148, 157, 172, 180, 211, 268, 281, 284, 295, 324, 365, 374, 374, 391, 402, 457, 598, 646, 817, 832], "q = (1, 0, 1/2)": [70, 73, 88, 94, 99, 104, 122, 129, 143, 144, 160, 163, 165, 167, 206, 244, 273, 291, 291, 315, 347, 357, 376, 403, 404, 466, 584, 650, 824, 844], "q = (1/2, 1/2, 0)": [70, 78, 89, 96, 104, 105, 126, 129, 146, 146, 149, 155, 175, 207, 224, 235, 264, 287, 303, 340, 347, 353, 385, 391, 398, 465, 592, 646, 819, 838], "q = (1/2, 1/2, 1/2)": [75, 86, 91, 96, 100, 102, 107, 112, 120, 145, 156, 168, 181, 227, 248, 272, 287, 291, 310, 324, 333, 351, 384, 411, 467, 545, 561, 715, 738, 806]}, "dispersion_cm-1": {"(ζ, 0, 0)": {"ζ = 0": [-106, 0, 0, 0, 82, 96, 112, 117, 118, 126, 128, 140, 176, 178, 182, 193, 239, 270, 306, 306, 318, 345, 367, 388, 412, 528, 541, 560, 834, 883], "ζ = 1/2*": [-81, 42, 54, 74, 85, 106, 108, 119, 125, 128, 137, 144, 164, 184, 196, 222, 254, 269, 304, 304, 313, 347, 352, 371, 425, 531, 543, 629, 808, 870], "ζ = 1": [-29, 39, 78, 86, 98, 104, 108, 112, 123, 135, 136, 149, 171, 191, 229, 260, 267, 280, 291, 300, 312, 317, 343, 363, 437, 536, 547, 757, 769, 807]}, "(0, ζ, 0)": {"ζ = 0": [-106, 0, 0, 0, 82, 96, 114, 117, 117, 118, 128, 136, 174, 178, 185, 186, 249, 278, 295, 312, 331, 340, 367, 388, 412, 540, 560, 731, 739, 834], "ζ = 1/2*": [65, 77, 94, 96, 103, 108, 122, 129, 134, 140, 157, 168, 175, 202, 208, 263, 268, 284, 302, 303, 361, 374, 375, 393, 399, 465, 556, 746, 758, 837], "ζ = 1": [-29, 39, 78, 86, 98, 104, 108, 112, 123, 135, 136, 149, 171, 191, 229, 260, 267, 280, 291, 300, 312, 317, 343, 363, 437, 536, 547, 757, 769, 807]}, "(0, 0, ζ)": {"ζ = 0": [-106, 0, 0, 0, 82, 96, 112, 117, 118, 118, 128, 137, 175, 176, 178, 195, 239, 270, 306, 310, 324, 367, 367, 388, 412, 528, 560, 662, 795, 834], "ζ = 1/4*": [42, 52, 82, 100, 108, 109, 111, 112, 125, 132, 134, 156, 169, 180, 183, 229, 252, 279, 304, 306, 334, 359, 375, 393, 406, 507, 578, 656, 803, 836], "ζ = 1/2": [68, 88, 88, 98, 99, 109, 117, 122, 138, 146, 148, 157, 172, 180, 211, 268, 281, 284, 295, 324, 365, 374, 374, 391, 402, 457, 598, 646, 817, 832]}}, "density_of_states": {"bin_width_cm-1": 50, "percent_of_modes": [1, 14, 20, 12, 6, 9, 10, 9, 3, 1, 3, 3, 1, 1, 1, 2, 4, 0], "percent_imaginary": 0.1}, "mean_frequency_cm-1": null, "zero_point_energy_meV_per_atom": null, "vibrational_entropy_J_per_K_mol_atoms": null, "isochoric_heat_capacity_J_per_K_mol_atoms": null}, "structure": {"cell": {"a": 10.182, "b": 5.916, "c": 5.962, "beta": 124.17}, "sites": [["Sr", "4i", 0.2479, 0, 0.7425], ["Np", "2a", 0, 0, 0], ["Np", "2d", 0, 0.5, 0.5], ["N", "4i", 0.219, 0, 0.1649], ["N", "8j", 0.0292, 0.2645, 0.2956]], "relaxed_in": "r²SCAN", "starting_structure": "a calculated one from the Alexandria database"}, "ground_state": {"method": "r²SCAN", "program": "our DFT code", "energy_above_hull_meV_per_atom": 22, "magnetic_order": "none"}, "notes_on_the_results": {"notes": ["There are imaginary modes at 2 of the 6 wavevectors that were calculated. The lowest calculated mode is 106i cm⁻¹ at Γ. It has 100% of its kinetic energy on N. N moves furthest. So the crystal would distort at 0 K, unless zero-point motion prevents it. Heat can make such a structure stable, which harmonic phonons can't show.", "The sums over the modes don't count as values, since they need every mode to be real. With every imaginary mode, which is 0.1% of all, taken as a real one of the same size, the sums over the zone give a mean frequency of 287 cm⁻¹, a zero-point energy of 53.4 meV per atom, and at 298 K an entropy of 25.6 and a heat capacity of 20.6 J/(K·mol of atoms).", "The remaining notes are on the crystal's structure and ground state.", "In r²SCAN, a gap as narrow as this crystal's is often half the real one, or less."]}, "run_times": {"this_property": ["Our DFT code, r²SCAN single point (10 atoms, 384 k-points): 56 s on 4 vCPUs (Intel Xeon).", "Our DFT code, r²SCAN single point, 84 runs: from 20 s (10 atoms, 384 k-points) to 3.1 min (20 atoms, 192 k-points) on 16 vCPUs, summing to 2.2 h.", "Our DFT code, r²SCAN DFPT permittivity and Born charges with their ground state (10 atoms, 294 k-points, 1,440-point k-mesh for the field's response in a reduced basis, 2,352-point k-mesh for the sum of the electric susceptibility): 6.7 min on 16 vCPUs (Intel Xeon).", "phonopy, phonon spectrum and thermal properties from given force constants (10 atoms): 3 s on 4 vCPUs (AMD EPYC).", "phonopy, phonon density of states from given force constants (10 atoms): 2 s on 4 vCPUs (AMD EPYC).", "phonopy, phonon dispersion from given force constants (10 atoms): 2 s on 4 vCPUs (AMD EPYC).", "Together these used 36 vCPU-hours."]}}